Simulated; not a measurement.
{"formula": "TlHgCl3", "space_group": "Pnma", "property": "relaxed structure and ground state", "method": {"name": "optB88-vdW", "program": "VASP 6.6.1", "in_general": "The crystal is relaxed with density functional theory in VASP, a plane-wave PAW code, using optB88-vdW, a nonlocal van der Waals functional, with spin. DFT starts from a learned potential's guess (PET-MAD or PET-OMat) where that lies near the starting structure, and from the starting structure too where the guess goes far. A few collinear magnetic orders are tried wherever a moment survives, and the relaxation keeps the starting symmetry unless such an order lowers it. All this is at 0 K, for perfectly ordered crystals, without zero-point energy, spin–orbit coupling or a Hubbard U. VASP gives the energies, forces and stresses, and our own optimiser moves the atoms and the cell, with the stress corrected for the finite cutoff.", "caveats": ["Spin–orbit coupling, which is left out, may narrow this gap. In our tests on 202 insulators with thallium, pooled over methods from PBE and r²SCAN to hybrids and G₀W₀, it took 0.15 eV off the gap in the median, and up to 1.0."]}, "values": {"volume_Å3_per_atom": 27.83, "density_g_per_cm3": 6.1, "formation_energy_eV_per_atom": -0.963, "band_gap_eV": 2.37, "least_direct_gap_eV": 2.37, "magnetic_order": "none"}, "structure": {"cell": {"a": 9.08, "b": 4.329, "c": 14.162}, "sites": [["Tl", "4c", 0.0568, 0.25, 0.1694], ["Hg", "4c", 0.3275, 0.25, 0.9498], ["Cl", "4c", 0.2224, 0.25, 0.7902], ["Cl", "4c", 0.3448, 0.25, 0.5137], ["Cl", "4c", 0.4573, 0.25, 0.1046]], "relaxed_in": "optB88-vdW", "starting_structure": "a calculated one from the Materials Project", "before_relaxation": {"space_group": "Pnma", "cell": {"a": 9.248, "b": 4.37, "c": 14.073}, "sites": [["Tl", "4c", 0.048, 0.25, 0.1662], ["Hg", "4c", 0.3273, 0.25, 0.9534], ["Cl", "4c", 0.2277, 0.25, 0.7953], ["Cl", "4c", 0.3445, 0.25, 0.5162], ["Cl", "4c", 0.4571, 0.25, 0.1034]]}}, "notes_on_the_results": {"notes": ["Relaxed TlHgCl₃: space group Pnma, 20 atoms in the primitive cell, 27.83 Å³ per atom, 6.10 g/cm³", "Neighbours: Tl has 9 Cl at 3.22 to 3.75 Å. Hg has 6 Cl (2 at 2.45 to 2.49 and 4 at 2.82 to 3.02 Å, the nearest two 175° apart). Cl1 has 1 Hg at 2.45 Å and 4 Tl (2 at 3.38 and 2 at 3.41 Å). Cl2 has 2 Hg at 2.82 Å (100° apart) and 3 Tl (2 at 3.22 and 1 at 3.23 Å). Cl3 has 3 Hg (1 at 2.49 and 2 at 3.02 Å) and 2 Tl at 3.33 and 3.75 Å. The shortest Tl–Hg distance is 3.96 Å.", "Formation energy: −0.963 eV per atom, from hcp Tl (space group P6_3/mmc), β-Hg (space group I4/mmm; optB88-vdW puts this form 26 meV per atom lower than α-Hg) and Cl₂ molecules.", "Magnetism: no moments survive from a start with parallel spins.", "Band gap (optB88-vdW): 2.37 eV, direct, at the zone-boundary point k = (0, 0, 0.5). Spin–orbit coupling, which is left out, may narrow this gap. In our tests on 202 insulators with thallium, pooled over methods from PBE and r²SCAN to hybrids and G₀W₀, it took 0.15 eV off the gap in the median, and up to 1.0. Here k is in the reciprocal axes of the conventional cell."]}, "run_times": {"this_calculation": ["VASP, optB88-vdW single point (20 atoms, 8 k-points, spin-polarised, light settings): 2.0 min on 32 vCPUs (AMD EPYC).", "The learned potential PET-OMat, finite-difference Hessian to precondition DFT's relaxation, 2 runs (20 atoms): 12 to 13 s each on 4 vCPUs (AMD EPYC).", "VASP, optB88-vdW relaxation, 2 runs (20 atoms): 5.4 min (8 k-points, 5 steps) and 8.0 min (48 k-points, 3 steps) on 32 vCPUs (AMD EPYC).", "VASP, optB88-vdW single point with band energies (20 atoms, 16 k-points, bands at 85 k-points): 8.1 min on 32 vCPUs (AMD EPYC).", "Together these used 13 vCPU-hours."]}}